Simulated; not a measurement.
{"formula": "ScPtAlSi", "space_group": "C2/m", "property": "relaxed structure and formation energy", "method": {"name": "r²SCAN", "program": "dft", "known_error": "On alloys and other crystals with few anions or none in our tests, it missed measured formation enthalpies by 0.05 eV per atom and volumes by 1.5% on average. Its competing phases and elements may have used any of our builds. Put on one zero, their energies agreed within 0.13 meV per atom in nine of ten, but about one magnetic run in fifty ended in another state."}, "notes": ["A learned potential took the relaxation's first steps, and DFT finished it. No distortion of lower symmetry was looked for, except any that an order of spins or orbitals brings, so the crystal may be unstable against one.", "The values with spin–orbit coupling rest on a further run, with no atom moved. All the others leave it out.", "The hull is built from a list of measured and predicted phases of these elements, in the same method. Most of those were relaxed by a learned potential and then loosely by DFT, which in a few left the potential's cell as it was.", "In our tests the cohesive energies of 22 transition metals missed by 0.4 eV per atom on average, and a compound carries its elements' errors in proportion.", "The states at the Fermi level are averaged over about 0.1 eV.", "The formation energy is relative to hcp Sc (ferromagnetic in r²SCAN, unlike the real metal; the moments lower that metal by about 40 meV per Sc atom), fcc Pt, fcc Al and diamond Si.", "Our list of phases has no other structure of this formula, so none was compared."], "values": {"formation_energy_eV_per_atom": -0.998, "energy_above_hull_meV_per_atom": 71, "cohesive_energy_eV_per_atom": 5.49, "band_gap_eV": 0.0, "states_at_fermi_level_per_eV_per_atom": 0.27, "unenhanced_sommerfeld_coefficient_mJ_per_K2_per_mol_of_atoms": 0.63, "density_g_per_cm3": 7.49, "volume_Å3_per_atom": 16.35, "magnetic_order": "none", "formation_energy_with_spin_orbit_eV_per_atom": -0.993, "band_gap_with_spin_orbit_eV": 0.0, "states_at_fermi_level_with_spin_orbit_per_eV_per_atom": 0.27, "dimensions_of_bonding": 3, "is_polar": false, "nearest_neighbours_Å": {"Si–Si": 2.42, "Pt–Si": 2.49, "Pt–Al": 2.54, "Sc–Pt": 2.75}, "neighbours": {"Sc": "4 Pt (1 at 2.75, 2 at 2.95 and 1 at 3.29 Å), 5 Si (2 at 2.84, 2 at 3.10 and 1 at 3.16 Å), 5 Al (2 at 2.97, 1 at 3.13 and 2 at 3.19 Å) and 2 Sc at 3.52 and 3.62 Å", "Pt": "3 Si (1 at 2.49 and 2 at 2.51 Å), 3 Al (1 at 2.54 and 2 at 2.63 Å) and 4 Sc (1 at 2.75, 2 at 2.95 and 1 at 3.29 Å)", "Al": "3 Pt (1 at 2.54 and 2 at 2.63 Å), 1 Si at 2.61 Å, 3 Al (1 at 2.79 and 2 at 3.05 Å) and 5 Sc (2 at 2.97, 1 at 3.13 and 2 at 3.19 Å)", "Si": "1 Si at 2.42 Å, 3 Pt (1 at 2.49 and 2 at 2.51 Å), 1 Al at 2.61 Å and 5 Sc (2 at 2.84, 2 at 3.10 and 1 at 3.16 Å)"}, "shortest_distances_of_other_pairs_Å": {"Pt–Pt": 3.73}, "lowest_mixture_of_other_formulas": [{"formula": "Sc5Pt4Si6", "space_group": "Immm", "share_of_atoms": 0.5, "formation_energy_eV_per_atom": -1.156, "structure_is_by_analogy": true}, {"formula": "Sc2Pt6Al15", "space_group": "Cmcm", "share_of_atoms": 0.383, "formation_energy_eV_per_atom": -0.96, "structure_is_from": "OQMD"}, {"formula": "Sc3PtSi3", "space_group": "Pnma", "share_of_atoms": 0.117, "formation_energy_eV_per_atom": -1.056, "structure_is_from": "the Materials Project"}], "energy_above_that_mixture_meV_per_atom": 71}, "structure": {"cell": {"a": 9.696, "b": 4.138, "c": 6.523, "beta": 91.92}, "sites": [["Sc", "4i", 0.075, 0, 0.2579], ["Pt", "4i", 0.2084, 0, 0.7279], ["Al", "4i", 0.3615, 0, 0.0507], ["Si", "4i", 0.3789, 0, 0.4501]], "relaxed_in": "r²SCAN", "before_relaxation": {"source": "a calculated one from the Open Quantum Materials Database", "space_group": "C2/m", "cell": {"a": 9.748, "b": 4.161, "c": 6.534, "beta": 91.85}, "sites": [["Sc", "4i", 0.0759, 0, 0.2573], ["Pt", "4i", 0.2073, 0, 0.7288], ["Al", "4i", 0.3633, 0, 0.0504], ["Si", "4i", 0.379, 0, 0.4513]]}}, "notes_on_the_results": {"notes": ["No lower state came from starting with parallel or opposed spins.", "Its electrons could fill whole bands, but these overlap the next by at least 1.36 eV."]}, "run_times": {"relaxation_and_ground_state": ["The learned potential PET-MAD, first guess at the structure, which DFT may not use (8 atoms): 15 s on 4 vCPUs (AMD EPYC).", "r²SCAN single point, 8 runs (8 atoms): from 8 s (240 k-points, light settings) to 20 s (240 k-points, spin-polarised, light settings) on 4 vCPUs, summing to 1.8 min.", "r²SCAN single point, 5 runs: from 5 s (8 atoms, 750 k-points) to 13 s (16 atoms, 144 k-points, spin-polarised, light settings) on 16 vCPUs (AMD EPYC), summing to 42 s.", "r²SCAN relaxation, 2 runs (8 atoms): 10 s (750 k-points, 5 steps) and 12 s (288 k-points, 6 steps) on 16 vCPUs.", "r²SCAN single point with band energies (8 atoms, 320 k-points, bands at 451 k-points): 10 s on 16 vCPUs (Intel Xeon).", "r²SCAN single point with density of states (8 atoms, 162 k-points, 1,296-point k-mesh for the density of states): 6 s on 16 vCPUs (AMD EPYC).", "r²SCAN+SOC single point with density of states (8 atoms, 162 k-points, 1,296-point k-mesh for the density of states): 43 s on 16 vCPUs (Intel Xeon).", "Together these used 41 vCPU-minutes."]}}